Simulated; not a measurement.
{"formula": "Zr2InC", "space_group": "P6_3/mmc", "property": "the elastic constants, and the bulk, shear and Young's moduli", "method": {"name": "small strains, starting from the crystal as relaxed in MS2", "program": "VASP 6.6.1", "run_in": "MS2", "as_run": ["VASP strained the relaxed crystal, in MS2."], "in_general": "The cell is strained slightly along each independent direction, its atoms are relaxed, and the elastic constants are read from the stresses, in the ground state's own method and magnetic order. The moduli are Hill's means for a dense polycrystal at 0 K. They say how a perfect crystal gives at first, and nothing of when it yields or breaks. Our DFT code, VASP or ABINIT gives the forces and stresses, and our own scripts fit the constants to them. Outside our DFT code they also relax the atoms, and they correct VASP's stress for its cutoff."}, "notes": ["VASP strained the relaxed crystal, in MS2."], "values": {"bulk_modulus_in_GPa": 128, "shear_modulus_in_GPa": 90, "Young's_modulus_in_GPa": 219}, "structure": {"cell": {"a": 3.347, "c": 14.972}, "sites": [["Zr", "4f", "1/3", "2/3", 0.5826], ["In", "2c", "1/3", "2/3", 0.25], ["C", "2a", 0, 0, 0]], "relaxed_in": "MS2", "starting_structure": "a calculated one from the Materials Project"}, "notes_on_the_results": {"notes": ["Elastic constants in GPa (atoms relaxed under strains of about 2%, x along a and y in the plane of a and b): C₁₁ = 268, C₁₂ = 66.8, C₁₃ = 63.6, C₃₃ = 234, C₄₄ = 79.9.", "A polycrystal, by Hill's mean: bulk modulus 128 GPa, shear modulus 89.9 GPa, Young's modulus 219 GPa, Poisson's ratio 0.22."]}, "run_times": {"this_calculation": ["The learned potential PET-OMat, finite-difference Hessian to precondition DFT's relaxation, 4 runs (8 atoms): 14 s each on 4 vCPUs (AMD EPYC), summing to 56 s.", "VASP, MS2 relaxation in a fixed cell for the elastic constants, 2 runs (8 atoms, 2,000 k-points, 3 steps): 9.2 to 14 min each on 16 vCPUs (AMD EPYC).", "VASP, MS2 relaxation in a fixed cell for the elastic constants, 2 runs (8 atoms, 2,000 k-points, 4 steps): 25 to 28 min each on 32 vCPUs (AMD EPYC).", "Together these used 35 vCPU-hours."]}}